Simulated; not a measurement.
{"material": "amorphous SiO₂/largely crystalline HfO₂ with an oxide layer of 50% Nb and 50% Sn", "family": "dipole layers between amorphous silica and largely crystalline hafnia", "design": {"dopant": "Sn", "codopant": "Nb", "share": 50}, "added_cations_1e14_per_cm2": {"Nb": 3.63, "Sn": 3.63}, "method": "Learned potentials made this structure. NEP89 quenched the two films, and PET-MAD relaxed them, and then, with every mass set to 25 u, melted the middle of the stack at 5000 K, held it at 3200 K for 4.5 ps, cooled it to 1400 K in 9 ps and then to 100 K, and relaxed it. r²SCAN at 500 eV (PAW, Γ point, dipole correction) then relaxed it for up to 12 steps, towards 0.12 eV/Å. Atoms tagged 0 stayed where the potentials put them, and those tagged 2 moved as one body. The undoped stacks' and crystalline oxides' values were calculated beforehand in the DFT code, with the same PAW files. A threshold shift is the vacuum step of a blank, which is the same stack with a layer of HfO₂, less this stack's.", "check_against_measurements": "This method missed its check: for six elements, differences between mean shifts were 0.32 V off, where 0.25 was allowed and predicting no change gives 0.44. That supports a large change's direction, and not its size. The other quantities are unchecked. No measured shift was compared for Nb. No measured shift was compared for Sn.", "limits": "There is no silicon channel, gate metal or fixed charge, and the layer was put at the interface by hand. The potentials have no explicit long-range electrostatics. PET-MAD's energies favour large dipoles more than r²SCAN's do, so it probably exaggerates differences between layers. The slab's free faces can set its gap. The melt's height is fixed by an assumed volume for each oxide, which the added thickness mostly repeats.", "note": "This is one small glass. Its step scatters from glass to glass by 0.6 to 1.2 V, depending on the layer, so only the mean of many is a prediction. A state's shares are as the DFT code divides it among the atoms, and another division would give other shares.", "zero_of_the_shifts": "The blank only adds HfO₂ to HfO₂, which should shift nothing, yet its vacuum step lies 0.26 ± 0.05 V from that of the stack with no layer, for an unknown cause. So the zero of these shifts is unsure by about that much, and those from the blank were mostly more negative than the measured ones. This layer's mean shift is negative from the blank and positive from the stack with no layer, so the calculation doesn't show which way it moves a threshold.", "threshold_shift_of_all_cells_V": {"mean": -0.095, "standard_error": 0.073, "cells": 119, "mean_from_the_stack_with_no_layer": 0.182}, "r2SCAN": {"vacuum_step_hafnia_less_silica_eV": -2.179, "slab_gap_eV": 3.288, "highest_filled_state_shares": {"Si": 0.03, "O": 0.96, "Hf": 0.0, "Nb": 0.0, "Sn": 0.01}, "lowest_empty_state_shares": {"Si": 0.0, "O": 0.32, "Hf": 0.04, "Nb": 0.62, "Sn": 0.02}, "threshold_shift_V": 0.338, "largest_force_left_eV_per_angstrom": 0.097, "dopants": {"Nb": {"effective_coordination_number": 4.42, "oxygen_bond_angstrom": 1.913, "share_of_its_oxygens_on_Si": 0.19, "share_of_its_oxygens_on_Hf": 0.44}, "Sn": {"effective_coordination_number": 5.11, "oxygen_bond_angstrom": 2.029, "share_of_its_oxygens_on_Si": 0.4, "share_of_its_oxygens_on_Hf": 0.4}}, "Si_O_Si_bridges": 42, "oxygens_on_one_Si": 12, "O_O_bonds": 0}, "structure_from_the_learned_potentials": {"cell_angstrom": [10.5, 10.5, 30.0], "elements": "Si O O O O Si Si O O O Si O Si O O Si Si O Si Si O O O O O O O Si O O Si O O O O O O O Si O Si Si O O Si O Si O O O O Si O O O O Si O O O Si O O Si O O Si O O Si Si Si O O O O Hf O O Hf Hf O O O O O Hf O O O O O Hf O O O Hf O O O O O O Hf O O Hf Hf Hf O O O O O Hf O O Hf Hf Hf O O Hf O O Hf O O O O Hf Hf O O Hf O Hf O Hf Hf O Hf Hf O O Nb Sn O O O O O Nb O O O O O O Sn O O Sn Nb O O Nb Sn O O", "tags": "11111010010010001101010101001101001111001001101010010010000111100101101111211121121112111212112221221111212212122111111222222121212211222212222211111111111111111111111111", "positions_angstrom": [[9.194, 4.495, 11.951], [4.034, 4.317, 16.997], [2.758, 8.65, 11.302], [1.63, 6.557, 16.141], [8.305, 4.744, 13.301], [1.683, 9.349, 6.168], [9.129, 6.914, 9.85], [3.358, 4.165, 8.764], [4.925, 0.256, 5.926], [8.522, 8.321, 10.355], [9.61, 0.079, 6.353], [5.833, 0.377, 8.393], [3.152, 1.945, 11.675], [0.012, 7.313, 9.045], [5.95, 8.423, 5.597], [5.747, 9.278, 8.663], [7.866, 2.098, 10.259], [2.614, 3.428, 12.051], [7.364, 8.308, 6.441], [5.865, 2.544, 12.294], [2.105, 6.207, 8.012], [9.471, 0.652, 13.287], [8.967, 1.576, 6.175], [0.646, 9.294, 12.575], [4.511, 8.769, 7.717], [5.994, 9.126, 10.247], [7.072, 8.589, 8.024], [4.584, 9.181, 6.123], [7.983, 0.487, 10.602], [2.155, 0.751, 12.124], [1.116, 0.447, 8.473], [4.545, 1.603, 12.387], [8.209, 4.13, 6.865], [3.106, 8.949, 5.445], [5.985, 6.04, 14.725], [2.121, 6.141, 12.368], [6.374, 2.61, 10.727], [7.337, 9.241, 12.494], [8.014, 2.541, 7.097], [8.266, 6.064, 8.765], [4.551, 6.61, 14.291], [0.682, 6.831, 7.64], [0.907, 7.991, 6.562], [8.996, 5.044, 18.947], [7.489, 9.442, 10.911], [1.533, 2.036, 8.458], [0.402, 2.664, 15.67], [8.243, 2.182, 8.669], [1.437, 4.941, 10.231], [2.145, 10.183, 7.48], [6.48, 2.259, 6.689], [1.663, 9.846, 11.443], [10.131, 0.107, 7.91], [10.202, 5.732, 6.984], [5.488, 3.919, 13.036], [7.892, 6.78, 6.271], [8.597, 5.654, 7.215], [3.987, 2.076, 7.498], [8.492, 9.428, 6.033], [9.216, 5.886, 11.102], [1.612, 4.682, 11.828], [3.63, 6.431, 10.264], [8.833, 3.173, 11.056], [5.31, 1.259, 7.13], [0.48, 10.253, 5.474], [3.455, 1.871, 10.09], [3.064, 2.584, 8.697], [1.162, 10.278, 9.96], [4.391, 7.243, 12.814], [2.675, 5.5, 9.331], [3.221, 7.147, 11.688], [8.628, 4.511, 14.892], [3.737, 7.889, 20.706], [2.14, 2.85, 18.919], [1.974, 9.236, 22.741], [4.11, 7.685, 15.482], [7.16, 9.314, 19.241], [0.305, 3.442, 17.118], [8.973, 9.236, 22.739], [3.758, 9.361, 19.292], [2.034, 6.688, 20.34], [3.725, 8.91, 24.554], [5.485, 8.122, 18.789], [9.162, 5.87, 15.64], [0.198, 0.142, 20.892], [1.97, 1.264, 22.54], [0.416, 4.082, 18.998], [0.294, 5.382, 20.817], [3.709, 5.363, 20.794], [5.474, 3.985, 22.74], [8.101, 1.057, 15.56], [8.974, 3.988, 22.743], [5.497, 6.761, 20.414], [5.42, 0.055, 19.28], [3.723, 1.217, 24.494], [0.222, 6.469, 24.504], [3.725, 10.349, 23.023], [7.05, 7.879, 16.374], [7.224, 6.468, 24.499], [1.975, 3.988, 22.738], [1.816, 3.216, 15.074], [7.286, 0.087, 20.897], [3.599, 0.156, 20.93], [5.463, 1.572, 20.507], [0.226, 3.658, 24.553], [7.267, 7.866, 20.671], [5.473, 7.764, 24.13], [0.223, 10.351, 23.024], [7.177, 4.054, 19.263], [7.222, 3.658, 24.555], [0.294, 8.658, 17.202], [0.223, 8.912, 24.553], [8.971, 1.264, 22.543], [7.294, 2.662, 20.722], [3.828, 4.046, 19.105], [5.592, 5.33, 18.998], [8.089, 2.428, 18.24], [8.926, 1.362, 20.423], [8.974, 6.616, 20.333], [8.973, 7.764, 24.13], [8.975, 6.516, 22.546], [3.725, 6.468, 24.502], [5.473, 2.513, 24.129], [5.471, 1.263, 22.543], [0.223, 1.218, 24.496], [1.987, 1.495, 20.419], [7.222, 8.909, 24.554], [1.939, 0.024, 18.978], [5.471, 6.511, 22.546], [0.023, 2.604, 20.293], [8.974, 2.513, 24.129], [1.973, 7.765, 24.133], [3.786, 2.665, 20.704], [7.277, 5.362, 20.897], [0.224, 5.103, 23.03], [5.475, 9.235, 22.737], [3.724, 5.102, 23.028], [7.224, 1.217, 24.5], [9.032, 7.624, 16.5], [7.224, 5.1, 23.028], [1.972, 6.516, 22.549], [1.974, 2.513, 24.125], [7.225, 10.351, 23.026], [3.723, 3.659, 24.553], [1.792, 9.25, 15.094], [2.256, 8.29, 16.553], [0.256, 9.402, 19.101], [6.628, 10.332, 17.284], [7.015, 1.885, 13.172], [5.525, 2.801, 18.793], [3.815, 9.457, 17.134], [9.684, 3.297, 14.846], [0.104, 10.11, 14.251], [2.021, 5.344, 18.782], [0.458, 1.053, 15.543], [7.372, 3.91, 15.793], [5.472, 2.254, 15.887], [5.894, 9.893, 14.741], [9.288, 8.984, 14.968], [2.417, 4.782, 16.027], [0.22, 7.835, 20.327], [8.994, 10.403, 18.953], [5.478, 4.101, 15.026], [6.997, 1.711, 16.806], [2.311, 7.963, 18.614], [0.213, 4.296, 12.485], [5.578, 8.979, 16.249], [7.57, 0.164, 13.794], [8.637, 7.781, 18.541], [3.643, 5.239, 14.497]]}, "structure_after_r2SCAN": {"cell_angstrom": [10.5, 10.5, 30.0], "elements": "Si O O O O Si Si O O O Si O Si O O Si Si O Si Si O O O O O O O Si O O Si O O O O O O O Si O Si Si O O Si O Si O O O O Si O O O O Si O O O Si O O Si O O Si O O Si Si Si O O O O Hf O O Hf Hf O O O O O Hf O O O O O Hf O O O Hf O O O O O O Hf O O Hf Hf Hf O O O O O Hf O O Hf Hf Hf O O Hf O O Hf O O O O Hf Hf O O Hf O Hf O Hf Hf O Hf Hf O O Nb Sn O O O O O Nb O O O O O O Sn O O Sn Nb O O Nb Sn O O", "tags": "11111010010010001101010101001101001111001001101010010010000111100101101111211121121112111212112221221111212212122111111222222121212211222212222211111111111111111111111111", "positions_angstrom": [[9.251, 4.502, 11.937], [4.248, 4.321, 16.779], [2.834, 8.652, 11.254], [1.928, 6.668, 16.049], [8.391, 4.714, 13.316], [1.683, 9.349, 6.168], [9.134, 6.912, 9.843], [3.358, 4.165, 8.764], [4.925, 0.256, 5.926], [8.539, 8.327, 10.316], [9.61, 0.079, 6.353], [5.833, 0.377, 8.393], [3.216, 1.948, 11.658], [0.012, 7.313, 9.045], [5.95, 8.423, 5.597], [5.747, 9.278, 8.663], [7.895, 2.12, 10.254], [2.684, 3.442, 11.982], [7.364, 8.308, 6.441], [5.936, 2.549, 12.291], [2.105, 6.207, 8.012], [9.712, 0.779, 13.212], [8.967, 1.576, 6.175], [0.734, 9.278, 12.543], [4.511, 8.769, 7.717], [6.017, 9.14, 10.255], [7.072, 8.589, 8.024], [4.584, 9.181, 6.123], [8.01, 0.509, 10.603], [2.232, 0.737, 12.127], [1.116, 0.447, 8.473], [4.609, 1.622, 12.379], [8.209, 4.13, 6.865], [3.106, 8.949, 5.445], [6.179, 6.068, 14.614], [2.215, 6.153, 12.366], [6.411, 2.647, 10.719], [7.494, 9.252, 12.472], [8.014, 2.541, 7.097], [8.266, 6.064, 8.765], [4.752, 6.652, 14.186], [0.682, 6.831, 7.64], [0.907, 7.991, 6.562], [9.384, 5.129, 18.757], [7.528, 9.454, 10.877], [1.533, 2.036, 8.458], [0.697, 2.791, 15.453], [8.243, 2.182, 8.669], [1.442, 4.979, 10.246], [2.145, 10.183, 7.48], [6.48, 2.259, 6.689], [1.742, 9.843, 11.407], [10.131, 0.107, 7.91], [10.202, 5.732, 6.984], [5.589, 3.909, 13.067], [7.892, 6.78, 6.271], [8.597, 5.654, 7.215], [3.987, 2.076, 7.498], [8.492, 9.428, 6.033], [9.237, 5.901, 11.109], [1.674, 4.698, 11.832], [3.675, 6.415, 10.233], [8.883, 3.185, 11.042], [5.31, 1.259, 7.13], [0.48, 10.253, 5.474], [3.486, 1.846, 10.072], [3.064, 2.584, 8.697], [1.186, 10.285, 9.959], [4.526, 7.279, 12.716], [2.675, 5.5, 9.331], [3.305, 7.152, 11.649], [8.771, 4.566, 14.894], [4.11, 7.99, 20.546], [2.48, 2.964, 18.766], [2.346, 9.347, 22.559], [4.377, 7.751, 15.381], [7.523, 9.407, 19.094], [0.901, 3.755, 16.848], [9.345, 9.347, 22.558], [4.113, 9.464, 19.139], [2.402, 6.803, 20.186], [4.097, 9.02, 24.372], [5.829, 8.21, 18.615], [9.413, 5.922, 15.547], [0.575, 0.246, 20.711], [2.342, 1.374, 22.358], [0.799, 4.213, 18.87], [0.672, 5.468, 20.634], [4.093, 5.465, 20.62], [5.846, 4.095, 22.558], [8.331, 1.138, 15.446], [9.346, 4.099, 22.561], [5.854, 6.84, 20.224], [5.782, 0.157, 19.125], [4.095, 1.328, 24.312], [0.594, 6.58, 24.322], [4.097, 10.46, 22.841], [7.346, 7.834, 16.26], [7.596, 6.579, 24.317], [2.347, 4.098, 22.556], [1.984, 3.377, 14.668], [7.651, 0.209, 20.721], [3.957, 0.268, 20.753], [5.847, 1.686, 20.33], [0.598, 3.769, 24.371], [7.61, 7.964, 20.526], [5.845, 7.874, 23.948], [0.595, 10.462, 22.842], [7.558, 4.151, 19.037], [7.594, 3.769, 24.373], [0.596, 8.765, 17.066], [0.595, 9.022, 24.371], [9.343, 1.375, 22.361], [7.653, 2.791, 20.542], [4.192, 4.139, 18.917], [5.941, 5.415, 18.784], [8.48, 2.454, 18.133], [9.275, 1.478, 20.212], [9.315, 6.718, 20.155], [9.345, 7.875, 23.948], [9.347, 6.626, 22.364], [4.097, 6.578, 24.32], [5.845, 2.623, 23.947], [5.843, 1.374, 22.361], [0.595, 1.328, 24.314], [2.344, 1.598, 20.246], [7.594, 9.02, 24.372], [2.298, 0.155, 18.799], [5.843, 6.622, 22.364], [0.38, 2.704, 20.111], [9.346, 2.623, 23.947], [2.345, 7.876, 23.951], [4.168, 2.775, 20.499], [7.63, 5.456, 20.685], [0.596, 5.214, 22.848], [5.847, 9.345, 22.555], [4.096, 5.212, 22.846], [7.596, 1.327, 24.318], [9.321, 7.694, 16.364], [7.596, 5.21, 22.846], [2.344, 6.626, 22.367], [2.346, 2.623, 23.943], [7.597, 10.461, 22.844], [4.095, 3.769, 24.371], [2.07, 9.361, 14.952], [2.553, 8.404, 16.398], [0.643, 9.494, 18.949], [7.012, 10.316, 17.163], [7.135, 1.893, 13.105], [5.91, 2.882, 18.575], [4.127, 9.538, 17.008], [9.793, 3.326, 14.936], [0.332, 10.22, 14.179], [2.412, 5.46, 18.645], [0.752, 1.18, 15.472], [7.526, 4.035, 15.868], [5.749, 2.238, 15.795], [6.184, 9.916, 14.693], [9.501, 9.113, 14.903], [2.55, 4.815, 15.877], [0.551, 7.93, 20.182], [9.366, 10.455, 18.808], [5.619, 4.152, 15.039], [7.26, 1.75, 16.732], [2.596, 8.108, 18.512], [0.27, 4.314, 12.481], [5.892, 8.971, 16.174], [7.816, 0.215, 13.696], [8.956, 7.844, 18.398], [3.814, 5.331, 14.412]]}, "run_times": ["melt and quench of 2 cells with the learned potential PET-MAD, 64 runs (170 atoms): 2,131 to 8,545 s each on 4 vCPUs (AMD EPYC, Intel Xeon).", "r²SCAN relaxation, 128 runs (170 atoms): 104 to 881 s each on 16 vCPUs (AMD EPYC, Intel Xeon).", "HSE06 single point, 3 runs (170 atoms): 659 to 1,040 s each on 16 vCPUs (AMD EPYC, Intel Xeon)."]}